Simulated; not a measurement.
{"formula": "HgCd3Te4", "space_group": "I-42m", "property": "refractive index and optical absorption", "method": {"name": "r²SCAN+rVV10 by independent particles, moved to HSE06's gap, without excitons, local fields, phonons or spin–orbit coupling", "program": "dft", "known_error": "In our tests on 54 crystals with direct gaps over 1.2 eV, it missed the refractive index measured below the gap by 3% on average, while Abbe numbers were about a quarter too high, and absorption near the edge was often only half the measured."}, "notes": ["The onsets share the error of HSE06's gap. In our tests on 150 semiconductors to which it gave 1 to 4 eV, HSE06 missed the measured gap by 0.3 eV on average, and was up to about 1 eV too narrow in ionic ones.", "The remaining notes are on the crystal's structure and ground state.", "Without spin–orbit coupling, a narrow gap in r²SCAN+rVV10 of a compound of Sb, Te, Hg or Tl can be too wide as well as too narrow.", "With spin–orbit coupling a gap in r²SCAN+rVV10 is usually too narrow, so it needn't be nearer the real one than the gap without."], "caution": "Some of these results are doubtful; see the notes after them.", "structure": {"cell": {"a": 6.518, "c": 13.042}, "sites": [["Hg", "2a", 0, 0, 0], ["Cd", "2b", 0, 0, 0.5], ["Cd", "4d", 0, 0.5, 0.25], ["Te", "8i", 0.2494, 0.2494, 0.3747]], "relaxed_in": "r²SCAN+rVV10", "starting_structure": "a calculated one from the Alexandria database"}, "values": {"refractive_index_at_long_wavelengths": 2.85, "electronic_permittivity": 8.15, "refractive_index_at_589_nm": 3.18, "refractive_index_at_589_nm_by_polarisation": {"across c": 3.18, "along c": 3.17}, "birefringence_at_long_wavelengths": 0.003, "birefringence_at_589_nm": 0.01, "abbe_number": null, "onset_of_direct_absorption_at_1_per_μm_eV": 1.18, "onset_above_band_gap_eV": 0.03, "onset_of_direct_absorption_at_10_per_μm_eV": 2.4, "direct_absorption_at_589_nm_per_μm": 7.2, "efficiency_of_an_ideal_solar_cell_0.5_μm_thick_by_direct_absorption_percent": 31.6}, "ground_state": {"method": "r²SCAN+rVV10", "program": "dft", "energy_above_hull_meV_per_atom": 3, "magnetic_order": "none"}, "notes_on_the_results": {"notes": ["Every transition is moved up by 0.40 eV, which makes the least direct gap 1.15 eV, as in HSE06. That is also its band gap.", "The transition across r²SCAN+rVV10's least direct gap, at Γ, is allowed: its Kane energy 2|p|²/m is 11.53 eV, as a mean over polarisations (12 across c and 11 along c). That is summed over the 3 transitions within about 0.03 eV of the lowest.", "The polarisations' onsets lie close together: their spread, from where one reaches 1 per μm to where all do, is 0.01 eV.", "Up to 8 eV, the mean ε₂, smoothed, has peaks of 9.7 at 3.0 eV, 14 at 5.2 eV and 9.3 at 6.5 eV.", "Light of 589 nm lies above the direct gap, so the index there is the real part of a complex one, which we haven't tested and which can change fast with the wavelength. The mean index rises by 0.3077 from 656 to 486 nm, for an Abbe number of 7.1, which doesn't count, since the crystal absorbs at or near those wavelengths.", "Sunlight (AM1.5G) offers 42.6 mA/cm² above the band gap of 1.15 eV, of which a film 500 nm thick on a mirror, with no reflection at its front, absorbs 40.3. With only the radiative loss of a perfect absorber with that gap, a film's efficiency would be 31.6%.", "Spin–orbit coupling, which is left out, narrows the least direct gap by 0.30 eV, and may move the onsets by as much. The absorption at 589 nm could then be much stronger."]}, "run_times": {"this_property": ["HSE06 single point (8 atoms, 75 k-points): 23 s on 16 vCPUs (Intel Xeon).", "r²SCAN+rVV10 single point with independent-particle optics, 2 runs (8 atoms, 147 k-points): 41 s (1 k-point for the optics, 14 empty bands) and 5.2 min (48 empty bands) on 4 vCPUs (AMD EPYC).", "Together these used 30 vCPU-minutes."]}}